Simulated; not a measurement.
{"film": "Ir", "face": "Ir(111)", "precursor": "Ir(EtCp)(cod)", "co_reactants": ["HCHO"], "abbreviations": {"EtCpH": "1-ethylcyclopentadiene, C7H10", "EtCp": "ethylcyclopentadienyl, C7H9", "cod": "1,5-cyclooctadiene, C8H12"}, "about": "A calculated cycle of thermal atomic layer deposition (ALD), in growth on one face of the film itself, so it says nothing of nucleation on another material. Its values are calculated, and use a measurement only where they say so. The precursor and the process may never have been tried, and volatility wasn't calculated. * marks an adsorbed species, (g) a gas and (s) a solid. Formulas show which atoms are joined, and no multiple bonds.", "caveat": "In rev-vdW-DF2's tests of this slab with Cl, CO and an adatom, a finer k-mesh than the energies' moved an energy of adsorption by up to 0.02 eV (1.0%), a wider cell (where the site was the same) by 0.05 eV (2.3%), and more held layers by 0.06 eV (2.9%), where the percentages are of those energies' mean size.", "series": ["Thermal ALD on Ir(111) with HCHO, in which the metal's precursor changes", "Thermal ALD on Ir(111) from Ir(EtCp)(cod), in which the co-reactant changes", "Thermal ALD from Ir(EtCp)(cod) and HCHO, in which the film or its face changes"], "conditions": "Ir(EtCp)(cod) at 10 Pa for 2 s, then HCHO at 100 Pa for 10 s, each followed by 5 s in vacuum.", "method": {"slab": "The slab was cut from the crystal at rev-vdW-DF2's lattice (a = 3.859 Å), and is 11.1 Å thick, with its lowest 67% of atoms held.", "dft": "Plane-wave PAW DFT in our DFT code. Each adsorbed fragment and each step was calculated alone on a slab about 11 to 14 Å wide. Learned potentials proposed poses and paths, and rev-vdW-DF2 gave the structures and the adsorbates' harmonic vibrations. r²SCAN+rVV10, optB88-vdW and RPBE are single points on those. optB88-vdW is close kin to rev-vdW-DF2, so their agreement shows little. RPBE has no dispersion, and can leave a molecule unbound on those structures, which acts as a false barrier to its landing, so its kinetics means little for bulky precursors.", "network": "The steps were listed by rule: the loss of each ligand, the scissions of small fragments, chosen transfers of H and of ligands, and the ways to volatile products. A step outside that list may be faster. A metal complex or silane that any of our cycles doses is taken only in the pose in which it lands, even where a step makes it on the face. Some have a form that is lower by 0.2 to about 2 eV, so such a step can be far too slow. A larger ligand breaks down only by the one or two routes that a rough search with the learned potential PET-MAD found easiest, and takes H in one order. That choice matters: for one Ru precursor, adding other cycles' carbon fragments cut the growth 7 to 600 times, and the precursor's own deposition thousands of times.", "rates": "Harmonic transition-state theory, on the adsorbates' own modes less a saddle's lowest, with those under 50 cm⁻¹ raised to that, and ideal gases with their full entropy. There's no tunnelling, and equivalent paths count once. Diffusion and a molecule's landing in its adsorbed state are assumed to have no barrier. An atom joins or leaves a solid, with no barrier, as a bare adatom. On a flat face a lone one usually lies well above the solid, so the last ligand may leave more easily at a real step or island. A metal atom can also do so with one of the face's O, as at a kink, and in a further run with one halogen. Either can give etching, which may or may not be real. Where DFT's layers of a compound film's own elements, or of Al or Zn, gather into islands, atoms also pass straight between those and the solids, which can speed etching as well as growth, though a step's values are a lone adatom's. Other atoms first have to leave theirs.", "simulation": "Our own mean-field rate equations, with 15 sites a nm² and nothing fitted to measurements, ran from the clean face for up to 100 cycles. Residues can go on building up for thousands, so even a growth that isn't marked as still changing may later fall, or stop. By-products never return, one with a metal, Si or B but no C or H leaves no faster than its vapour pressure in that functional allows (where it isn't also a reactant, and the calculated solids and 100 Pa of O2 can make it up; RPBE's is often many powers of ten above the others', and can give false etching), and the face keeps its structure. In a cycle, residues stay on top and block the face, and a solid that their chemical potentials favour is only noted. The precursor was also run by itself, on the steps that all its cycles on this face share, and once more with its metal's carbides, nitrides, oxides and phosphides free to grow and one atomic layer of the film within reach. Any carbon of its own can also become graphite, with no barrier, in a third such run, and in no other. In those three its own O, and its N except on a nitride, are crowded as its other fragments are. No other solid has a surface of its own, so the model can miss the growth of an oxide that ends a real window. The cycles ended sooner only where they repeated exactly, or were very slow to integrate. Any others are marked as still changing if their deposit varied by over 5% plus 0.005 atoms a nm² in the last 30, unless they swing. A swing's mean can depend on the time steps. Bare foreign adatoms that are under 1e-20 a site name no solid, unless the face also holds islands of them, or bare carbon chains.", "crowding": "A fragment's binding weakens as in DFT's layers of it, or of one with the same two or more atoms other than H, and steeply beyond the densest, which a small cell can make too sharp for a large ligand. Any other, and NH3, is raised by the layer's spreading pressure times its van der Waals footprint, and if it's volatile by at most its binding. Any attraction in DFT's layers is left out, unless single atoms gather into islands. A gas with a calculated vapour pressure counts as volatile above 1e-4 Pa, a sharp switch that can itself start or stop the growth. Only this cycle's own layers lend their curves, so another cycle on this face may crowd the same fragment differently. A molecule that may lie on top of the layer takes almost no room, so one that evaporates slowly can pile up past a layer. A metal complex's saddle is raised as its reactants are, and any other by the mean of its two sides. There are no hydrogen bonds between unlike species, so NH3 and H2O are hindered too much. In 5678 of our rev-vdW-DF2 calculations of a fragment or a saddle in a layer of another, made after this rule was chosen, the mean rise was 0.52 eV, and 0.80 eV by this rule, whose mean error was 0.50 eV (77% of the rises' mean size). 40% of those layers were of O, CO, Cl or F, and 75% on pure metals. A full layer can jam, since a step's products need their whole size in it, which can give a false lack of growth. Growth can be very sensitive to those sizes: making one residue 7% smaller cut one cycle's a hundredfold, and giving fragments that differ only in H their own sizes, in place of one, moved some onsets by over 200 K, in several functionals alike. The model also assumes that H crowds only H, that bare metal atoms crowd only each other, that a co-reactant's own O, N, halogen, Si, B, Al or Zn species crowd only each other (but for O beside a halide or oxide precursor), and that all the rest crowd each other. In DFT's layers those groups do crowd each other. The assumption stands in for a real layer's defects and for reactions on top of it, so the groups' amounts can add up to more than a real face holds. One further run has a single group. Where a layer was calculated in two cells, and its lone fragment binds more strongly in the wider one than in the narrower, that gain is left out, as is any smaller repulsion."}, "checks_against_measurements": ["This model missed our pass mark against published processes (70% of each outcome right, and temperatures within 50 K, better than guessing their median and 75% in order). So did an earlier version, whose cases guided its changes. It ran at its own doses, on flat faces, and is fitted to no case, but wasn't built blind to any. Growth counted, self-limited or not, at any temperature that the paper tried, unless one foreign solid stayed favoured. The figures are rev-vdW-DF2's. Its new cases are too few for a pass. Of 6 processes that grew the metal, it grew it in 3, but all of those are just old cases with one more dose. In 6 that grew an oxide or a nitride, it grew no metal, but nothing else either. For 7 precursors, its temperatures of decomposition were a mean 219 K from the published ones (42% of the absolute temperature; +162 K with its sign), or 120 K (23%; +40 K) if their carbon can become graphite, against 85 K for guessing their median. Many of the published ones are only upper bounds, and one is disputed. On the old cases, which are no test of the changes, it grew the metal in 19 of the 24 that did (RPBE in 4, and rev-vdW-DF2 in 2 if every adsorbate crowds every other), and wrongly in 3 of the 11 that didn't. It was off by 78 K (16%; +58 K) in 18 lowest reported temperatures of growth, against 47 K for guessing, and by 267 K (50%; +255 K) in 8 of decomposition, or 126 K (24%; +37 K) with graphite, against 86 K. Temperatures outside 50 to 650 °C count as those ends, and without graphite 9 of the 15 precursors didn't decompose below 650 °C. Most of the processes that grew the metal burn the ligands of Ru, Rh or Ir, and none confirms the model's growth from a chloride, or of a silicide or an aluminide.", "Against the tabulated enthalpies of 26 whole reactions of 12 precursors (halides, carbonyls and RuO₄), for each molecule of precursor, the mean absolute error was 1.57 eV (47% of the mean size) in rev-vdW-DF2, 1.59 (47%) in r²SCAN+rVV10, 1.94 (57%) in optB88-vdW and 1.76 (52%) in RPBE. Every one was too far uphill in every method, so the methods' spread doesn't show this error. VASP repeated three of them in all but RPBE, and was a further 0.05 to 0.36 eV uphill (2% to 13% of the error). In rev-vdW-DF2, 93 differences between them of over 0.3 eV (5.1 on average) were 15% off, and 95% had the right sign. So rev-vdW-DF2 missed our pass mark (0.5 eV and 15%). For 3 that burn two precursors' ligands, the mean absolute error was 5.53 eV (8.9% of the mean size) in rev-vdW-DF2, 4.46 (7.1%) in r²SCAN+rVV10, 5.67 (9.1%) in optB88-vdW and 4.88 (7.8%) in RPBE. So rev-vdW-DF2 missed our pass mark (the same).", "Against 15 barriers of small molecules on Ru, Rh, Ir and NiAl, derived from measurements (three are those of functionals that match molecular beams, one of them RPBE), the mean absolute error was 0.41 eV (46% of the mean size) in rev-vdW-DF2, 0.50 (55%) in r²SCAN+rVV10, 0.35 (39%) in optB88-vdW and 0.16 (18%) in RPBE. On average rev-vdW-DF2 put the 7 from the gas 0.56 eV (77%) too low, the 5 splittings on the surface 0.29 eV (31%) too low and the 3 recombinations 0.28 eV (22%) too high. In rev-vdW-DF2, 29 differences between them of over 0.2 eV (0.87 on average) were 58% off, and 86% had the right sign. So rev-vdW-DF2 missed our pass mark (0.2 eV and 25%, with differences under 50% off and 85% right in sign). RPBE met it. Trends between faces are barely tested. No measured case had a halogen, a precursor or a large ligand, or was on Mo or a silicide.", "Against 9 binding energies of H, O and small molecules on Ru, Rh and Ir, derived from measurements, the mean absolute error was 0.33 eV (29% of the mean size) in rev-vdW-DF2, 0.49 (43%) in r²SCAN+rVV10, 0.33 (29%) in optB88-vdW and 0.29 (25%) in RPBE. In rev-vdW-DF2, all of them were too strong. RPBE's error is mostly that of NH₃ and two alkanes, which it binds too weakly or not at all. In rev-vdW-DF2, 7 differences between them of over 0.2 eV (0.61 on average) were 25% off, and 100% had the right sign. So rev-vdW-DF2 missed our pass mark (0.2 eV and 25%, with differences under 50% off and 85% right in sign). Trends between faces are barely tested. No measured case had a halogen, a precursor or a large ligand, or was on Mo or a compound."], "this_network": {"fragments": 87, "steps": {"with a saddle": 111, "with no saddle on their lowest proposed path": 2, "with an estimated top": 4}, "layers": 12}, "how_steps_are_given": "Each functional's list is the reaction energy and the barrier (electronic, in eV), and log10 of the rate constant per second at 200, 300 and 400 °C. All are for the bare face, and count from reactants that lie apart, so crowding changes them. A rate is the constant times each reactant's coverage, and a landing's is for one site at its dose's pressure. The bonds and the prefactor are rev-vdW-DF2's, and the prefactor goes with the electronic barrier at 300 °C. The lists of fastest steps rank only scissions, chosen transfers and desorption, and not additions or most other reverse steps, which may be faster.", "cycle": {"simulation": "rev-vdW-DF2's at 400 °C", "outcome": "no growth of Ir, with solid C favoured", "route": "A closed route for one unit of film, which doesn't run at any useful rate. It's pieced together from the commonest steps in any of that simulation's cycles, with a preference for taking up a co-reactant and for ordinary by-products. It builds more of a large ligand than it takes up, by running that ligand's breakdown backwards. That is unlikely to be real, as the listed steps can make few other large molecules.", "net": {"reaction": "Ir(EtCp)(cod)(g) + 13/12 HCHO(g) → Ir(s) + 13/6 cyclo[C(CHCH3)CHCHCHCH](g) + 11/12 CH4(g) + 13/12 H2O(g)", "electronic energy, and free energy at 200, 300 and 400 °C with each gas at 1 bar, in eV": {"rev-vdW-DF2": [0.01, -2.05, -2.45, -2.85], "r²SCAN+rVV10": [0.14, -1.93, -2.32, -2.72], "optB88-vdW": [-0.03, -2.09, -2.49, -2.89], "RPBE": [-0.68, -2.74, -3.14, -3.54]}, "agreement": "The functionals agree on the sign at 300 °C, where they differ by up to 0.82 eV, or 32% of its mean size.", "by_other_methods": {"about": "Enthalpy at 298 K, partly from measurement. The gases and the solid's free atoms are in each method, in Gaussians, with rev-vdW-DF2's vibrations. The atoms condense by their elements' measured enthalpies of sublimation (CRC Handbook, 2000), and a compound forms from its elements in rev-vdW-DF2. It has no spin–orbit coupling, whose lowering of a heavy atom would put deposition further downhill. No rate or simulation uses it. Against the tabulated enthalpies of 12 reductions of gaseous halides and oxides by H₂, the mean absolute error was 0.46 eV (20% of the mean size) in ωB97M-V, 0.55 (23%) in ωB97M(2) and 0.35 (15%) in CCSD(T). So ωB97M-V missed our pass mark (0.5 eV and 15%). On the 26 reactions by which the slabs' methods were checked, the mean absolute error was 0.72 eV (21% of the mean size) in ωB97M-V, 0.85 (25%) in ωB97M(2) and 0.32 (9.4%) in CCSD(T). On the 3 that burn ligands, the mean absolute error was 1.68 eV (2.7% of the mean size) in ωB97M-V, 1.68 (2.7%) in ωB97M(2) and 0.32 (2.1%) in CCSD(T) (on the 1 that gave a value). No scored case had Rh or Ir.", "enthalpy_at_25_°C_eV": {"CCSD(T)": 0.53, "ωB97M-V": 0.38, "ωB97M(2)": 1.24}}}, "doses": [{"dose": "Ir(EtCp)(cod)", "sum": "Ir(EtCp)(cod)(g) + 7/6 CCHCHC(C)CHC* + 7/6 CCHCHCCHC* + 7/6 CCHCHC* → Ir(s) + 13/6 cyclo[C(CHCH3)CHCHCHCH](g) + CCH2CH2CCCHCHC* + 7/3 CHCCHCHC*", "steps": [{"step": "Ir(EtCp)(cod)(g) → Ir(EtCp)(cod)*", "rev-vdW-DF2": [-1.34, 0.0, 3.6, 3.6, 3.5], "r²SCAN+rVV10": [-1.66, 0.0, 3.6, 3.6, 3.5], "optB88-vdW": [-1.46, 0.0, 3.6, 3.6, 3.5], "RPBE": [0.24, 0.24, -4.7, -4.1, -3.6]}, {"step": "Ir(EtCp)(cod)* → Ir(cyclo[CCH2CH2CHCHCH2CH2CH])(EtCp)* + H*", "rev-vdW-DF2": [-2.6, 0.51, 9.6, 10.2, 10.7], "r²SCAN+rVV10": [-3.0, 0.4, 10.8, 11.1, 11.4], "optB88-vdW": [-2.39, 0.58, 8.9, 9.6, 10.2], "RPBE": [-0.9, 1.08, 3.6, 5.2, 6.4], "bonds_at_the_saddle": "C–H 1.68 Å", "log10_prefactor": 14.7}, {"step": "Ir(cyclo[CCH2CH2CHCHCH2CH2CH])(EtCp)* → Ir(EtCp)* + cyclo[CCH2CH2CHCHCH2CH2CH]*", "note": "Its lowest proposed path had no saddle. Any further barrier is the height of a pose on that path over the lowest one.", "rev-vdW-DF2": [0.03, 1.37, 0.2, 2.8, 4.6], "r²SCAN+rVV10": [0.0, 1.45, -0.6, 2.0, 4.0], "optB88-vdW": [0.03, 1.33, 0.7, 3.1, 4.9], "RPBE": [-0.43, 1.27, 1.3, 3.6, 5.3], "log10_prefactor": 14.8}, {"step": "cyclo[CCH2CH2CHCHCH2CH2CH]* → cyclo[CCH2CH2CHCCH2CH2CH]* + H*", "rev-vdW-DF2": [-0.47, 0.14, 12.6, 12.7, 12.7], "r²SCAN+rVV10": [-0.57, 0.07, 13.0, 13.1, 13.1], "optB88-vdW": [-0.37, 0.25, 11.4, 11.7, 11.8], "RPBE": [-0.28, 0.3, 10.9, 11.2, 11.5], "bonds_at_the_saddle": "C–H 1.40 Å", "log10_prefactor": 13.9}, {"step": "cyclo[CCH2CH2CHCCH2CH2CH]* → cyclo[CCH2CH2CHCCHCH2CH]* + H*", "rev-vdW-DF2": [-0.38, 0.32, 10.5, 11.0, 11.3], "r²SCAN+rVV10": [-0.43, 0.3, 10.7, 11.1, 11.4], "optB88-vdW": [-0.33, 0.41, 9.6, 10.2, 10.7], "RPBE": [-0.3, 0.4, 9.7, 10.3, 10.7], "bonds_at_the_saddle": "C–H 1.51 Å", "log10_prefactor": 13.8}, {"step": "cyclo[CCH2CH2CHCCHCH2CH]* → cyclo[CCCH2CH2CCHCH2CH]* + H*", "rev-vdW-DF2": [-0.29, 0.32, 10.6, 11.1, 11.4], "r²SCAN+rVV10": [-0.42, 0.21, 11.7, 12.0, 12.2], "optB88-vdW": [-0.24, 0.41, 9.7, 10.3, 10.8], "RPBE": [-0.27, 0.36, 10.2, 10.8, 11.2], "bonds_at_the_saddle": "C–H 1.46 Å", "log10_prefactor": 13.9}, {"step": "Ir(EtCp)* → Ir(cyclo[C(CHCH3)CHCHCHCH])* + H*", "rev-vdW-DF2": [0.16, 0.78, 5.8, 7.0, 7.9], "r²SCAN+rVV10": [0.04, 0.83, 5.3, 6.6, 7.5], "optB88-vdW": [0.23, 0.81, 5.5, 6.8, 7.7], "RPBE": [0.61, 0.95, 4.0, 5.5, 6.6], "bonds_at_the_saddle": "C–H 1.87 Å", "log10_prefactor": 13.9}, {"step": "cyclo[CCCH2CH2CCHCH2CH]* → cyclo[CCCH2CH2CCCH2CH]* + H*", "rev-vdW-DF2": [-0.07, 0.69, 6.9, 8.0, 8.8], "r²SCAN+rVV10": [-0.18, 0.62, 7.6, 8.6, 9.3], "optB88-vdW": [-0.02, 0.77, 6.0, 7.3, 8.2], "RPBE": [-0.04, 0.74, 6.3, 7.5, 8.4], "bonds_at_the_saddle": "C–H 1.39 Å", "log10_prefactor": 14.0}, {"step": "Ir(cyclo[C(CHCH3)CHCHCHCH])* → Ir* + cyclo[C(CHCH3)CHCHCHCH]*", "rev-vdW-DF2": [-0.03, 0.7, 2.7, 4.2], "r²SCAN+rVV10": [-0.05, 1.29, -0.6, 1.7, 3.3], "optB88-vdW": [0.04, 0.7, 2.7, 4.2], "RPBE": [0.49, 1.71, -5.0, -2.0, 0.2], "bonds_at_the_saddle": "Ir–C 2.68 Å", "log10_prefactor": 13.0}, {"step": "cyclo[CCCH2CH2CCCH2CH]* → CCH2CH2CCCH2CHC*", "rev-vdW-DF2": [-0.8, 1.03, 2.8, 4.6, 5.9], "r²SCAN+rVV10": [-0.93, 1.01, 2.9, 4.7, 6.0], "optB88-vdW": [-0.78, 1.07, 2.3, 4.3, 5.6], "RPBE": [-0.93, 1.03, 2.8, 4.6, 5.9], "bonds_at_the_saddle": "C–C 1.93 Å", "log10_prefactor": 13.6}, {"step": "CCH2CH2CCCH2CHC* → CCH2CH2CCCHCHC* + H*", "rev-vdW-DF2": [0.07, 1.09, 3.6, 5.4, 6.6], "r²SCAN+rVV10": [0.11, 1.2, 2.4, 4.3, 5.7], "optB88-vdW": [0.02, 1.11, 3.4, 5.1, 6.4], "RPBE": [0.02, 1.12, 3.2, 5.0, 6.3], "bonds_at_the_saddle": "C–H 1.46 Å", "log10_prefactor": 14.9}, {"step": "CCHCHC(C)CHC* → cyclo[C(CHC)CCCHCH]*", "times": "7/6", "note": "Its top is the highest of several saddles.", "rev-vdW-DF2": [0.96, 1.14, 1.7, 3.8, 5.3], "r²SCAN+rVV10": [1.16, 1.32, -0.2, 2.2, 3.9], "optB88-vdW": [0.8, 1.06, 2.5, 4.4, 5.8], "RPBE": [0.69, 0.95, 3.6, 5.4, 6.6], "bonds_at_the_saddle": "C–C 1.81 Å", "log10_prefactor": 13.8}, {"step": "cyclo[C(CHC)CCCHCH]* + H* → cyclo[C(CHC)CCHCHCH]*", "times": "7/6", "rev-vdW-DF2": [-0.47, 0.63, 6.4, 7.5, 8.3], "r²SCAN+rVV10": [-0.55, 0.61, 6.6, 7.6, 8.4], "optB88-vdW": [-0.32, 0.69, 5.7, 6.9, 7.8], "RPBE": [-0.08, 0.76, 5.0, 6.3, 7.3], "bonds_at_the_saddle": "C–H 1.49 Å", "log10_prefactor": 13.0}, {"step": "cyclo[C(CHC)CCHCHCH]* + H* → cyclo[C(CHC)CHCHCHCH]*", "times": "7/6", "rev-vdW-DF2": [-0.53, 0.58, 6.9, 8.0, 8.7], "r²SCAN+rVV10": [-0.48, 0.63, 6.4, 7.6, 8.4], "optB88-vdW": [-0.61, 0.62, 6.5, 7.7, 8.5], "RPBE": [-0.58, 0.6, 6.7, 7.8, 8.6], "bonds_at_the_saddle": "C–H 1.56 Å", "log10_prefactor": 13.1}, {"step": "cyclo[C(CHC)CHCHCHCH]* + H* → cyclo[C(CHCH)CHCHCHCH]*", "times": "7/6", "rev-vdW-DF2": [-0.06, 0.5, 7.9, 8.8, 9.4], "r²SCAN+rVV10": [-0.03, 0.5, 7.9, 8.8, 9.4], "optB88-vdW": [-0.1, 0.52, 7.7, 8.6, 9.3], "RPBE": [-0.09, 0.5, 7.9, 8.8, 9.4], "bonds_at_the_saddle": "C–H 1.54 Å", "log10_prefactor": 13.2}, {"step": "cyclo[C(CHCH)CHCHCHCH]* + H* → cyclo[C(CHCH2)CHCHCHCH]*", "times": "7/6", "rev-vdW-DF2": [-0.07, 0.64, 6.1, 7.3, 8.1], "r²SCAN+rVV10": [0.05, 0.68, 5.7, 6.9, 7.8], "optB88-vdW": [-0.15, 0.67, 5.7, 7.0, 7.9], "RPBE": [-0.12, 0.65, 5.9, 7.1, 8.0], "bonds_at_the_saddle": "C–H 1.47 Å", "log10_prefactor": 12.9}, {"step": "cyclo[C(CHCH2)CHCHCHCH]* + H* → cyclo[C(CHCH3)CHCHCHCH]*", "times": "7/6", "rev-vdW-DF2": [0.11, 0.8, 4.5, 6.0, 7.1], "r²SCAN+rVV10": [0.17, 0.83, 4.2, 5.8, 6.9], "optB88-vdW": [0.03, 0.84, 4.2, 5.7, 6.8], "RPBE": [-0.09, 0.79, 4.7, 6.2, 7.2], "bonds_at_the_saddle": "C–H 1.48 Å", "log10_prefactor": 13.1}, {"step": "cyclo[C(CHCH3)CHCHCHCH]* → cyclo[C(CHCH3)CHCHCHCH](g)", "times": "13/6", "rev-vdW-DF2": [3.68, 3.68, -19.0, -12.3, -7.5], "r²SCAN+rVV10": [4.26, 4.26, -25.1, -17.3, -11.8], "optB88-vdW": [3.48, 3.48, -16.8, -10.5, -6.0], "RPBE": [1.67, 1.67, 2.4, 5.4, 7.5], "log10_prefactor": 20.1}, {"step": "CCHCHCCHC* → CHCCHCHC* + C*", "times": "7/6", "rev-vdW-DF2": [0.17, 1.29, -0.2, 2.1, 3.8], "r²SCAN+rVV10": [0.1, 1.31, -0.5, 1.9, 3.6], "optB88-vdW": [0.2, 1.27, -0.1, 2.2, 3.9], "RPBE": [0.21, 1.31, -0.4, 1.9, 3.6], "bonds_at_the_saddle": "C–C 2.23 Å", "log10_prefactor": 13.4}, {"step": "C* + H* → CH*", "times": "7/6", "rev-vdW-DF2": [-0.47, 0.63, 6.5, 7.6, 8.4], "r²SCAN+rVV10": [-0.37, 0.68, 6.0, 7.2, 8.1], "optB88-vdW": [-0.5, 0.66, 6.2, 7.3, 8.2], "RPBE": [-0.54, 0.62, 6.6, 7.7, 8.5], "bonds_at_the_saddle": "C–H 1.53 Å", "log10_prefactor": 13.2}, {"step": "CCHCHC* + CH* → CHCCHCHC*", "times": "7/6", "note": "Its lowest proposed path had no saddle. Any further barrier is the height of a pose on that path over the lowest one.", "rev-vdW-DF2": [0.46, -1.8, 0.8, 2.7], "r²SCAN+rVV10": [0.66, 1.61, -4.1, -1.0, 1.1], "optB88-vdW": [0.28, 1.27, -0.4, 2.0, 3.6], "RPBE": [0.27, 1.25, -0.3, 2.1, 3.7], "log10_prefactor": 13.1}, {"step": "Ir* → Ir(s)", "reaction_energy_eV": {"rev-vdW-DF2": -1.83, "r²SCAN+rVV10": -1.93, "optB88-vdW": -1.73, "RPBE": -1.72}}]}, {"dose": "HCHO", "sum": "CCH2CH2CCCHCHC* + 7/3 CHCCHCHC* + 13/12 HCHO(g) → 7/6 CCHCHC(C)CHC* + 7/6 CCHCHCCHC* + 7/6 CCHCHC* + 11/12 CH4(g) + 13/12 H2O(g)", "steps": [{"step": "CCH2CH2CCCHCHC* → CCH2CH2C* + CCHCHC*", "rev-vdW-DF2": [-0.35, 1.54, -2.4, 0.3, 2.3], "r²SCAN+rVV10": [-0.51, 1.61, -3.2, -0.3, 1.7], "optB88-vdW": [-0.17, 1.6, -3.1, -0.3, 1.8], "RPBE": [-0.23, 1.59, -3.0, -0.1, 1.9], "bonds_at_the_saddle": "C–C 1.94 Å", "log10_prefactor": 13.9}, {"step": "CCH2CH2C* → CCH2CHC* + H*", "rev-vdW-DF2": [0.28, 0.99, 3.7, 5.4, 6.5], "r²SCAN+rVV10": [0.16, 0.93, 4.4, 5.9, 6.9], "optB88-vdW": [0.35, 1.08, 2.8, 4.6, 5.9], "RPBE": [0.43, 1.15, 2.1, 4.0, 5.3], "bonds_at_the_saddle": "C–H 1.63 Å", "log10_prefactor": 14.1}, {"step": "CCH2CHC* → CCHCHC* + H*", "rev-vdW-DF2": [-0.14, 0.8, 5.8, 7.1, 8.0], "r²SCAN+rVV10": [-0.23, 0.75, 6.4, 7.6, 8.4], "optB88-vdW": [-0.08, 0.9, 4.8, 6.2, 7.3], "RPBE": [-0.02, 0.93, 4.5, 6.0, 7.0], "bonds_at_the_saddle": "C–H 1.47 Å", "log10_prefactor": 14.1}, {"step": "CCHCHC* → CHCHC* + C*", "times": "5/6", "rev-vdW-DF2": [0.53, 1.65, -3.9, -0.9, 1.2], "r²SCAN+rVV10": [0.42, 1.69, -4.3, -1.3, 0.9], "optB88-vdW": [0.54, 1.65, -4.0, -0.9, 1.2], "RPBE": [0.57, 1.69, -4.3, -1.2, 0.9], "bonds_at_the_saddle": "C–C 2.13 Å", "log10_prefactor": 13.6}, {"step": "CHCHC* → CHC* + CH*", "times": "5/6", "rev-vdW-DF2": [0.0, 1.27, 0.6, 2.9, 4.5], "r²SCAN+rVV10": [-0.08, 1.32, 0.2, 2.5, 4.1], "optB88-vdW": [0.05, 1.3, 0.4, 2.7, 4.3], "RPBE": [0.01, 1.29, 0.5, 2.8, 4.4], "bonds_at_the_saddle": "C–C 2.00 Å", "log10_prefactor": 14.1}, {"step": "HCHO(g) → HCHO*", "times": "13/12", "rev-vdW-DF2": [-1.08, 0.0, 5.2, 5.1, 5.1], "r²SCAN+rVV10": [-1.33, 0.0, 5.2, 5.1, 5.1], "optB88-vdW": [-1.03, 0.0, 5.2, 5.1, 5.1], "RPBE": [-0.27, 0.0, 2.5, 2.3, 2.1]}, {"step": "HCHO* → CH2* + O*", "times": "13/12", "rev-vdW-DF2": [-0.17, 0.98, 3.4, 5.2, 6.4], "r²SCAN+rVV10": [-0.21, 1.03, 2.9, 4.8, 6.1], "optB88-vdW": [-0.15, 0.95, 3.8, 5.5, 6.6], "RPBE": [-0.14, 0.98, 3.5, 5.2, 6.4], "bonds_at_the_saddle": "C–O 2.16 Å", "log10_prefactor": 13.8}, {"step": "CH2* → CH* + H*", "times": "1/6", "rev-vdW-DF2": [-0.74, 0.07, 12.2, 12.3, 12.4], "r²SCAN+rVV10": [-0.85, 0.06, 12.4, 12.4, 12.5], "optB88-vdW": [-0.67, 0.11, 11.9, 12.0, 12.1], "RPBE": [-0.67, 0.1, 11.9, 12.0, 12.2], "bonds_at_the_saddle": "C–H 1.13 Å", "log10_prefactor": 13.0}, {"step": "CHCCHCHC* + C* → CCHCHCCHC*", "times": "7/3", "rev-vdW-DF2": [-0.17, 1.11, 1.1, 3.2, 4.6], "r²SCAN+rVV10": [-0.1, 1.21, 0.0, 2.3, 3.9], "optB88-vdW": [-0.2, 1.07, 1.6, 3.5, 4.9], "RPBE": [-0.21, 1.1, 1.3, 3.3, 4.8], "bonds_at_the_saddle": "C–C 2.23 Å", "log10_prefactor": 13.0}, {"step": "CCHCHCCHC* + C* → CCHCHC(C)CHC*", "times": "7/6", "rev-vdW-DF2": [-0.07, 1.39, -2.1, 0.5, 2.3], "r²SCAN+rVV10": [0.01, 1.43, -2.6, 0.1, 1.9], "optB88-vdW": [-0.04, 1.46, -2.8, -0.1, 1.8], "RPBE": [-0.05, 1.56, -3.9, -1.1, 1.0], "bonds_at_the_saddle": "C–C 2.71 Å", "log10_prefactor": 12.7}, {"step": "CHC* + H* → C2H2*", "times": "5/6", "rev-vdW-DF2": [-0.56, 0.78, 5.0, 6.4, 7.4], "r²SCAN+rVV10": [-0.46, 0.82, 4.5, 6.0, 7.1], "optB88-vdW": [-0.61, 0.83, 4.4, 5.9, 7.0], "RPBE": [-0.61, 0.81, 4.7, 6.1, 7.1], "bonds_at_the_saddle": "C–H 1.48 Å", "log10_prefactor": 13.2}, {"step": "C2H2* → 2 CH*", "times": "5/6", "rev-vdW-DF2": [-0.63, 0.63, 6.7, 7.7, 8.5], "r²SCAN+rVV10": [-0.71, 0.61, 6.9, 7.9, 8.7], "optB88-vdW": [-0.56, 0.67, 6.2, 7.4, 8.2], "RPBE": [-0.58, 0.66, 6.4, 7.5, 8.3], "bonds_at_the_saddle": "C–C 2.33 Å", "log10_prefactor": 13.3}, {"step": "CH* → C* + H*", "times": "8/3", "rev-vdW-DF2": [0.47, 1.1, 2.6, 4.5, 5.8], "r²SCAN+rVV10": [0.37, 1.05, 3.2, 4.9, 6.2], "optB88-vdW": [0.5, 1.9, 3.9, 5.3], "RPBE": [0.54, 1.9, 3.9, 5.3], "bonds_at_the_saddle": "C–H 1.53 Å", "log10_prefactor": 14.2}, {"step": "CH2* + H* → CH3*", "times": "11/12", "rev-vdW-DF2": [0.09, 0.4, 8.4, 9.2, 9.7], "r²SCAN+rVV10": [0.17, 0.41, 8.4, 9.1, 9.7], "optB88-vdW": [0.0, 0.43, 8.1, 8.9, 9.5], "RPBE": [-0.06, 0.39, 8.6, 9.3, 9.8], "bonds_at_the_saddle": "C–H 1.51 Å", "log10_prefactor": 12.7}, {"step": "CH3* + H* → CH4*", "times": "11/12", "rev-vdW-DF2": [0.13, 0.71, 5.5, 6.8, 7.7], "r²SCAN+rVV10": [0.25, 0.75, 5.1, 6.5, 7.4], "optB88-vdW": [0.08, 0.77, 4.9, 6.3, 7.3], "RPBE": [-0.22, 0.69, 5.7, 7.0, 7.9], "bonds_at_the_saddle": "C–H 1.51 Å", "log10_prefactor": 13.0}, {"step": "CH4* → CH4(g)", "times": "11/12", "rev-vdW-DF2": [0.14, 0.14, 11.4, 11.5, 11.5], "r²SCAN+rVV10": [0.19, 0.19, 10.9, 11.0, 11.1], "optB88-vdW": [0.18, 0.18, 11.0, 11.1, 11.2], "RPBE": [-0.09, 0.0, 13.0, 13.1, 13.1], "log10_prefactor": 12.7}, {"step": "H* + O* → OH*", "times": "13/12", "rev-vdW-DF2": [0.26, 1.18, 1.0, 3.1, 4.6], "r²SCAN+rVV10": [0.29, 1.33, -0.6, 1.8, 3.5], "optB88-vdW": [0.25, 1.21, 0.7, 2.9, 4.4], "RPBE": [0.2, 1.1, 3.2, 4.7], "bonds_at_the_saddle": "O–H 1.43 Å", "log10_prefactor": 13.5}, {"step": "OH* + H* → H2O*", "times": "13/12", "rev-vdW-DF2": [-0.23, 0.56, 7.7, 8.6, 9.3], "r²SCAN+rVV10": [-0.18, 0.68, 6.4, 7.5, 8.4], "optB88-vdW": [-0.23, 0.57, 7.5, 8.5, 9.2], "RPBE": [-0.38, 0.49, 8.4, 9.3, 9.8], "bonds_at_the_saddle": "O–H 1.48 Å", "log10_prefactor": 13.6}, {"step": "H2O* → H2O(g)", "times": "13/12", "rev-vdW-DF2": [0.53, 0.53, 10.0, 10.8, 11.3], "r²SCAN+rVV10": [0.7, 0.7, 8.2, 9.3, 10.1], "optB88-vdW": [0.52, 0.52, 10.1, 10.9, 11.4], "RPBE": [0.08, 0.08, 13.0, 13.1, 13.1], "log10_prefactor": 15.5}]}]}, "competing_reactions": {"fastest_steps_of_each_reactant_and_ligand": {"Ir(EtCp)(cod)*": [{"step": "Ir(EtCp)(cod)* → Ir(cyclo[CCH2CH2CHCHCH2CH2CH])(EtCp)* + H*", "values": "as above"}, {"step": "Ir(EtCp)(cod)* → Ir(cyclo[C(CHCH3)CHCHCHCH])(cod)* + H*", "rev-vdW-DF2": [-2.92, 0.54, 8.8, 9.5, 9.9], "r²SCAN+rVV10": [-3.35, 0.43, 10.0, 10.4, 10.8], "optB88-vdW": [-2.7, 0.67, 7.4, 8.3, 9.0], "RPBE": [-1.21, 1.11, 2.7, 4.4, 5.7], "bonds_at_the_saddle": "C–H 1.53 Å", "log10_prefactor": 14.2}, {"step": "Ir(EtCp)(cod)* → Ir(EtCp)(cod)(g)", "rev-vdW-DF2": [1.34, 1.34, 4.5, 6.8, 8.4], "r²SCAN+rVV10": [1.66, 1.66, 1.1, 4.0, 6.0], "optB88-vdW": [1.46, 1.46, 3.2, 5.7, 7.5], "RPBE": [-0.24, 0.0, 13.0, 13.1, 13.1], "log10_prefactor": 18.6}], "HCHO*": [{"step": "HCHO* → HCO* + H*", "rev-vdW-DF2": [-0.62, 0.18, 11.6, 11.8, 12.0], "r²SCAN+rVV10": [-0.71, 0.21, 11.3, 11.6, 11.8], "optB88-vdW": [-0.61, 0.2, 11.4, 11.7, 11.9], "RPBE": [-0.69, 0.14, 12.0, 12.2, 12.3], "bonds_at_the_saddle": "C–H 1.15 Å", "log10_prefactor": 13.5}, {"step": "HCHO* → HCHO(g)", "rev-vdW-DF2": [1.08, 1.08, 7.0, 8.8, 10.0], "r²SCAN+rVV10": [1.33, 1.33, 4.3, 6.6, 8.1], "optB88-vdW": [1.03, 1.03, 7.5, 9.2, 10.4], "RPBE": [0.27, 0.27, 13.0, 13.1, 13.1], "log10_prefactor": 18.3}, {"step": "HCHO* → CH2* + O*", "values": "as above"}], "(EtCp)*": [{"step": "(EtCp)* → cyclo[C(CHCH3)CHCHCHCH]* + H*", "rev-vdW-DF2": [-0.56, 0.42, 9.7, 10.3, 10.8], "r²SCAN+rVV10": [-0.69, 0.35, 10.5, 10.9, 11.3], "optB88-vdW": [-0.5, 0.51, 8.7, 9.5, 10.0], "RPBE": [-0.36, 0.56, 8.2, 9.0, 9.7], "bonds_at_the_saddle": "C–H 1.39 Å", "log10_prefactor": 14.0}], "cod*": [{"step": "cod* → cyclo[CCH2CH2CHCHCH2CH2CH]* + H*", "rev-vdW-DF2": [-0.43, 0.13, 12.6, 12.6, 12.6], "r²SCAN+rVV10": [-0.46, 0.09, 13.0, 12.9, 12.9], "optB88-vdW": [-0.35, 0.25, 11.3, 11.5, 11.7], "RPBE": [-0.35, 0.22, 11.5, 11.8, 11.9], "bonds_at_the_saddle": "C–H 1.46 Å", "log10_prefactor": 13.7}, {"step": "cod* → cod(g)", "rev-vdW-DF2": [2.07, 2.07, -2.9, 0.9, 3.6], "r²SCAN+rVV10": [2.54, 2.54, -7.9, -3.2, 0.1], "optB88-vdW": [1.95, 1.95, -1.6, 2.0, 4.5], "RPBE": [-0.05, 0.0, 13.0, 13.1, 13.1], "log10_prefactor": 19.2}]}, "the_precursor_alone": {"about": "One dose and purge of the precursor on the clean face at 400 °C, in rev-vdW-DF2's simulation.", "gases_given_off_less_taken_up_per_nm2": {"H2(g)": 8.6, "Ir(EtCp)(cod)(g)": -1.3}, "left_on_each_nm2": {"CCHCHC*": 2.1, "CCHCHCCHC*": 1.3, "CCHCHC(C)CHC*": 0.38}, "one_of_its_routes": "Ir(EtCp)(cod)(g) → Ir(s) + CCHCHC(C)CHC* + 2 CCHCHC* + 7 H2(g)", "steps": [{"step": "Ir(EtCp)(cod)(g) → Ir(EtCp)(cod)*", "values": "as above"}, {"step": "Ir(EtCp)(cod)* → Ir(cyclo[CCH2CH2CHCHCH2CH2CH])(EtCp)* + H*", "values": "as above"}, {"step": "Ir(cyclo[CCH2CH2CHCHCH2CH2CH])(EtCp)* → Ir(EtCp)* + cyclo[CCH2CH2CHCHCH2CH2CH]*", "values": "as above"}, {"step": "cyclo[CCH2CH2CHCHCH2CH2CH]* → cyclo[CCH2CH2CHCCH2CH2CH]* + H*", "values": "as above"}, {"step": "cyclo[CCH2CH2CHCCH2CH2CH]* → cyclo[CCH2CH2CHCCHCH2CH]* + H*", "values": "as above"}, {"step": "cyclo[CCH2CH2CHCCHCH2CH]* → cyclo[CCCH2CH2CCHCH2CH]* + H*", "values": "as above"}, {"step": "Ir(EtCp)* → Ir(cyclo[C(CHCH3)CHCHCHCH])* + H*", "values": "as above"}, {"step": "cyclo[CCCH2CH2CCHCH2CH]* → cyclo[CCCH2CH2CCCH2CH]* + H*", "values": "as above"}, {"step": "Ir(cyclo[C(CHCH3)CHCHCHCH])* → Ir* + cyclo[C(CHCH3)CHCHCHCH]*", "values": "as above"}, {"step": "cyclo[CCCH2CH2CCCH2CH]* → CCH2CH2CCCH2CHC*", "values": "as above"}, {"step": "CCH2CH2CCCH2CHC* → CCH2CH2CCCHCHC* + H*", "values": "as above"}, {"step": "cyclo[C(CHCH3)CHCHCHCH]* → cyclo[C(CHCH2)CHCHCHCH]* + H*", "rev-vdW-DF2": [-0.11, 0.69, 6.5, 7.6, 8.4], "r²SCAN+rVV10": [-0.17, 0.67, 6.8, 7.9, 8.6], "optB88-vdW": [-0.03, 0.81, 5.4, 6.7, 7.6], "RPBE": [0.09, 0.87, 4.6, 6.1, 7.1], "bonds_at_the_saddle": "C–H 1.48 Å", "log10_prefactor": 13.7}, {"step": "cyclo[C(CHCH2)CHCHCHCH]* → cyclo[C(CHCH)CHCHCHCH]* + H*", "rev-vdW-DF2": [0.07, 0.71, 6.8, 8.0, 8.8], "r²SCAN+rVV10": [-0.05, 0.63, 7.7, 8.7, 9.4], "optB88-vdW": [0.15, 0.82, 5.6, 7.0, 7.9], "RPBE": [0.12, 0.77, 6.1, 7.4, 8.3], "bonds_at_the_saddle": "C–H 1.47 Å", "log10_prefactor": 14.2}, {"step": "CCH2CH2CCCHCHC* → CCH2CH2C* + CCHCHC*", "values": "as above"}, {"step": "cyclo[C(CHCH)CHCHCHCH]* → cyclo[C(CHC)CHCHCHCH]* + H*", "rev-vdW-DF2": [0.06, 0.56, 8.6, 9.4, 10.0], "r²SCAN+rVV10": [0.03, 0.53, 8.9, 9.7, 10.3], "optB88-vdW": [0.1, 0.62, 8.0, 8.9, 9.6], "RPBE": [0.09, 0.58, 8.3, 9.2, 9.8], "bonds_at_the_saddle": "C–H 1.54 Å", "log10_prefactor": 14.3}, {"step": "cyclo[C(CHC)CHCHCHCH]* → cyclo[C(CHC)CCHCHCH]* + H*", "rev-vdW-DF2": [0.53, 1.11, 2.8, 4.6, 5.9], "r²SCAN+rVV10": [0.48, 1.11, 2.7, 4.6, 5.9], "optB88-vdW": [0.61, 1.22, 1.5, 3.6, 5.0], "RPBE": [0.58, 1.19, 1.9, 3.9, 5.3], "bonds_at_the_saddle": "C–H 1.56 Å", "log10_prefactor": 14.3}, {"step": "cyclo[C(CHC)CCHCHCH]* → cyclo[C(CHC)CCCHCH]* + H*", "rev-vdW-DF2": [0.47, 1.09, 3.6, 5.5, 6.9], "r²SCAN+rVV10": [0.55, 1.16, 3.0, 5.0, 6.4], "optB88-vdW": [0.32, 1.01, 4.5, 6.3, 7.5], "RPBE": [0.08, 0.84, 6.3, 7.8, 8.8], "bonds_at_the_saddle": "C–H 1.49 Å", "log10_prefactor": 15.2}, {"step": "cyclo[C(CHC)CCCHCH]* → CCHCHC(C)CHC*", "note": "Its top is the highest of several saddles.", "rev-vdW-DF2": [-0.96, 0.18, 11.5, 11.8, 12.0], "r²SCAN+rVV10": [-1.16, 0.16, 11.7, 11.9, 12.1], "optB88-vdW": [-0.8, 0.26, 10.6, 11.0, 11.3], "RPBE": [-0.69, 0.26, 10.6, 11.0, 11.3], "bonds_at_the_saddle": "C–C 1.81 Å", "log10_prefactor": 13.3}, {"step": "CCH2CH2C* → CCH2CHC* + H*", "values": "as above"}, {"step": "CCH2CHC* → CCHCHC* + H*", "values": "as above"}, {"step": "2 H* → H2*", "times": "7", "rev-vdW-DF2": [0.96, 1.01, 4.0, 6.0, 7.3], "r²SCAN+rVV10": [1.18, 1.19, 2.2, 4.4, 6.0], "optB88-vdW": [0.88, 0.95, 4.7, 6.5, 7.8], "RPBE": [0.77, 0.93, 4.9, 6.7, 7.9], "bonds_at_the_saddle": "H–H 0.76 Å", "log10_prefactor": 14.9}, {"step": "H2* → H2(g)", "times": "7", "rev-vdW-DF2": [0.05, 0.05, 11.1, 11.0, 11.0], "r²SCAN+rVV10": [0.06, 0.06, 11.0, 10.9, 10.9], "optB88-vdW": [0.06, 0.06, 11.0, 10.9, 10.9], "RPBE": [-0.02, 0.0, 11.8, 11.6, 11.5], "log10_prefactor": 11.4}, {"step": "Ir* → Ir(s)", "values": "as above"}]}, "by_thermodynamics": {"about": "Each reactant's most favourable overall reaction by itself or with the film, whatever its rate, among the calculated solids and this network's gases, by rev-vdW-DF2's free energy at 300 °C.", "Ir(EtCp)(cod)": {"reaction": "Ir(EtCp)(cod)(g) → Ir(s) + 39/4 C(s) + 21/4 CH4(g)", "electronic energy, and free energy at 200, 300 and 400 °C with each gas at 1 bar, in eV": {"rev-vdW-DF2": [-5.79, -8.85, -9.42, -9.96], "r²SCAN+rVV10": [-5.97, -9.03, -9.59, -10.14], "optB88-vdW": [-5.98, -9.04, -9.61, -10.15], "RPBE": [-5.19, -8.25, -8.82, -9.37]}, "agreement": "The functionals agree on the sign at 300 °C, where they differ by up to 0.79 eV, or 8% of its mean size."}, "HCHO": {"reaction": "HCHO(g) → 1/2 CO2(g) + 1/2 CH4(g)", "electronic energy, and free energy at 200, 300 and 400 °C with each gas at 1 bar, in eV": {"rev-vdW-DF2": [-1.35, -1.21, -1.19], "r²SCAN+rVV10": [-1.45, -1.31, -1.29, -1.28], "optB88-vdW": [-1.33, -1.19, -1.15], "RPBE": [-1.36, -1.22, -1.21, -1.19]}}}, "decomposition_in_the_gas": {"method": "Single points in Gaussian bases in our DFT code, on PBE0-D3(BJ) structures, for the single steps that a search with the learned potential OrbMol-v2 found likeliest. Saddles have transition-state theory's rates, and bonds that break without one a ceiling, from rejoining at every collision. The rates are for 10 Pa of the vapour in 100 Pa of N2, and are forward ones alone, so less is lost where the products rejoin. Surfaces, chains and routes of several steps aren't counted, and can be far faster. Against 5 measured rates of silanes' and aluminium alkyls' eliminations at high pressure, the rates were off by a mean factor of 18.1 in ωB97M-V, 19.8 in PBE0-D3(BJ) and 86.0 in r²SCAN-D4. As free-energy barriers, in ωB97M-V, 8 differences between them of over 0.2 eV (0.68 on average) were 29% off, and 100% had the right sign. So ωB97M-V missed our pass mark (tenfold, with differences under 50% off and 85% right in sign). No transition metal's rate was checked, nor the slowing at low pressure. These rates aren't in the simulation.", "Ir(EtCp)(cod)": {"fastest_at_400_°C": "Ir(EtCp)(cod) → Ir(cyclo[C(CH2)CHCHCHCH])(cod) + CH3", "doubts": ["A cyclic diene can pass its hydrogens to the metal and on to another ligand, or lose them as H2, in several steps, which the total lacks."], "log10 of a ceiling on the calculated channels' forward rate per second at 200, 300 and 400 °C": {"ωB97M-V": [-18.6, -12.0, -7.3], "PBE0-D3(BJ)": [-16.9, -10.6, -6.1], "r²SCAN-D4": [-13.4, -7.7, -3.7], "ωB97M(2)": [-18.9, -12.2, -7.5]}}, "HCHO": {"fastest_at_400_°C": "HCHO → CO + H2", "log10 of the calculated channels' forward rate per second at 200, 300 and 400 °C": {"ωB97M-V": [-27.2, -20.6, -16.0], "PBE0-D3(BJ)": [-26.6, -20.1, -15.5], "r²SCAN-D4": [-25.1, -18.9, -14.5], "ωB97M(2)": [-28.1, -21.3, -16.5], "CCSD(T)": [-27.1, -20.5, -15.9]}}}}, "simulated_growth": {"about": "Simulated every 25 °C. Growth is the metal's atoms a nm² in the last cycle, and counts from 0.15. It's unlimited, as in chemical vapour deposition, if it's over 30 or if a dose of the precursor by itself still deposits over a quarter as much after 200 to 1,900 s of it, on the shared steps, which lack any traps or routes that this cycle's add. That deposit may then still be changing, by tenfold or more. What one reactant deposits otherwise is named at about that share, and etching is a net loss of the metal. Such rates assume an endless supply of gas. Self-limited growth needn't be saturated, since the cycle may clear the residues that stop a reactant by itself. A window is where growth is self-limited, the metal's share of the deposit is within 9 at.% of the film's, the precursor doesn't go on depositing with its residues, and no foreign solid is named. One is named only if it's favoured at the end of every dose (in unlimited growth, of the precursor's), among the elements and the incomplete set of compounds, nearly all binary, that were calculated. The face also has to hold over one atom a nm² of each of its foreign elements, even if only in whole ligands, so a solid may be favoured within a window too. Of several, the one that gains most for each of its atoms is named, though another may be more stable. All four functionals put every checked deposition from a halide, a carbonyl or RuO4 too far uphill, by about half of its enthalpy's mean size, so a lack of growth, or etching, may be false even where they agree.", "doubt": "The precursor's carbon has no sink in the model's main runs, so any that stays shuts the face, and limits the growth by assumption. A lack of deposition by the precursor alone, or a window's upper end, is therefore no sign that it's stable. In the other limit, if its carbon can also become graphite with no barrier, which may be too easy, the precursor alone first goes on depositing at 350 °C in rev-vdW-DF2. Only bare C atoms and chains become graphite, so any other fragments can jam the face, and delay that by over 100 K.", "rev-vdW-DF2": {"outcomes": {"50 to 650 °C": "no growth of Ir, with solid C favoured"}, "°C": [100, 150, 200, 250, 300, 350, 400], "Ir in a cycle": [0, 0, 0, 0, 0, 0, 0], "Ir from the precursor alone, with no sink for its carbon": [0, 0, 0, 0, 0, 0, 0], "Ir from the precursor alone, if its residues can form solids, and its carbon graphite, with no barrier": [0, 0, 0, 0, 0, 0.86, 2.1], "C left in broken ligands by its first dose": [12, 14, 20, 20, 20, 20, 19], "at_400_°C_where_the_cycles_give_no_growth": {"left_on_each_nm2": {"CCHCHCCHC*": 2.8, "CCHCHC*": 0.97}}}, "r²SCAN+rVV10": {"outcomes": {"50 to 650 °C": "no growth of Ir, with solid C favoured"}, "°C": [100, 150, 200, 250, 300, 350, 400], "Ir in a cycle": [0, 0, 0, 0, 0, 0, 0], "Ir from the precursor alone, with no sink for its carbon": [0, 0.015, 0, 0, 0, 0, 0], "Ir from the precursor alone, if its residues can form solids, and its carbon graphite, with no barrier": [0, 0.015, 0, 0, 0, 0, 0], "C left in broken ligands by its first dose": [12, 12, 19, 21, 21, 21, 20], "at_400_°C_where_the_cycles_give_no_growth": {"left_on_each_nm2": {"CCHCHCCHC*": 2.0, "CCHCHC*": 1.8, "CCH2CH2CCCHCHC*": 0.098}}}, "optB88-vdW": {"outcomes": {"50 °C": "no growth of Ir", "75 to 650 °C": "no growth of Ir, with solid C favoured"}, "°C": [100, 150, 200, 250, 300, 350, 400], "Ir in a cycle": [0, 0, 0, 0, 0, 0, 0], "Ir from the precursor alone, with no sink for its carbon": [0, 0, 0, 0, 0, 0, 0], "Ir from the precursor alone, if its residues can form solids, and its carbon graphite, with no barrier": [0, 0, 0, 0, 0, 1.9], "C left in broken ligands by its first dose": [11, 15, 21, 21, 21, 21, 20], "at_400_°C_where_the_cycles_give_no_growth": {"left_on_each_nm2": {"CCHCHCCHC*": 2.3, "CHCCHCHC*": 0.16}}}, "RPBE": {"outcomes": {"50 °C": "no growth of Ir, with solid C favoured", "75 to 475 °C": "no growth of Ir", "500 to 575 °C": "no growth of Ir, with solid C favoured", "600 to 650 °C": "no growth of Ir"}, "°C": [100, 150, 200, 250, 300, 350, 400], "Ir in a cycle": [0, 0, 0, 0, 0, 0, 0], "Ir from the precursor alone, with no sink for its carbon": [0, 0, 0, 0, 0, 0, 0], "Ir from the precursor alone, if its residues can form solids, and its carbon graphite, with no barrier": [0, 0, 0, 0, 0, 0, 0], "C left in broken ligands by its first dose": [0, 0, 0, 0, 0, 0, 0], "at_400_°C_where_the_cycles_give_no_growth": {"left_on_each_nm2": {"C*": 0.34}}}, "rev-vdW-DF2, if every adsorbate crowds every other": {"50 to 75 °C": "no growth of Ir", "100 to 650 °C": "no growth of Ir, with solid C favoured"}}, "one_simulated_cycle": {"about": "Cycle 100 of rev-vdW-DF2's simulation at 400 °C, on each nm². Only the largest amounts are given.", "doses": [{"dose": "Ir(EtCp)(cod)", "gases_given_off_less_taken_up": {}, "left_after_its_purge": {"CCHCHCCHC*": 2.8, "CCHCHC*": 0.97}}, {"dose": "HCHO", "gases_given_off_less_taken_up": {"HCHO(g)": -120, "CO(g)": 120, "H2(g)": 120}, "left_after_its_purge": {"CCHCHCCHC*": 2.8, "CCHCHC*": 0.97}}]}, "simulated_window_up_to_400_°C": {"rev-vdW-DF2": "none", "r²SCAN+rVV10": "none", "optB88-vdW": "none", "RPBE": "none", "agreement": "No functional has one.", "rev-vdW-DF2, if every adsorbate crowds every other": "none"}}